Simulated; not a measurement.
{"formula": "Bi3SbTe6", "space_group": "R-3m", "property": "point defect", "of": {"defect": "Te vacancy", "site": ["Te", "6c", 0, 0, 0.2126]}, "method": {"name": "HSE06 supercell at one k-point, with the atoms relaxed from where r²SCAN+rVV10 left them after a search in PBEsol, and corrected for its size, with r²SCAN+rVV10's changes of energy in a larger supercell of 120 atoms", "program": "VASP 6.6.1, with our DFT code for the band gap and the permittivities, our DFT code for the step to the valence-band top and the gap's change on relaxing, and pydefect 0.10.1 for the correction", "known_error": "Seven anion vacancies' levels were 0.5 eV from measured ones on average; those tests had no larger supercell and no relaxation in the hybrid. Any check of this hybrid's levels against measurement, here or in the notes, used r²SCAN's step from the supercell's highest filled level to the valence-band top. None was repeated with the hybrid's own step, which is used here. That step is calculated in our DFT code, and is taken to be the same in VASP."}, "notes": ["The remaining notes are on the crystal's structure and ground state.", "The ground state's band edges weren't searched for again with spin–orbit coupling, so its gap with that may be too wide. The ground state's two gaps alone don't show whether spin–orbit coupling has inverted the bands.", "Without spin–orbit coupling, the gap in r²SCAN+rVV10 of a compound of Pb, Bi or Po can be far wider than the real one, as it is in PbTe and Bi₂Te₃.", "With spin–orbit coupling a gap in r²SCAN+rVV10 is usually too narrow, unless the bands are inverted, so it needn't be nearer the real one than the gap without."], "structure": {"cell": {"a": 8.737, "c": 31.327}, "sites": [["Bi", "18h", 0.1659, 0.8341, 0.7316], ["Sb", "6c", 0, 0, 0.3972], ["Te", "3a", 0, 0, 0], ["Te", "6c", 0, 0, 0.2126], ["Te", "9e", 0.5, 0, 0], ["Te", "18h", 0.162, 0.838, 0.5481]], "relaxed_in": "r²SCAN+rVV10", "starting_structure": "an ordered model of a disordered alloy, made by putting other elements into a structure from the Materials Project or the Crystallography Open Database and relaxing it with the learned potential PET-OMat"}, "values": {"host_band_gap_eV": 0.74, "stable_charges": null, "transition_levels": [{"charges": "+2/-2", "above_valence_band_eV": null, "below_conduction_band_eV": null}]}, "ground_state": {"method": "r²SCAN+rVV10", "program": "our DFT code", "energy_above_hull_meV_per_atom": 0, "magnetic_order": "none"}, "notes_on_the_results": {"notes": ["Charges from +4 to −4 were calculated, in a supercell of 60 atoms whose images lie 11.6 Å apart. There, at one mean-value k-point, away from Γ, VASP relaxed 73 defect structures with PBEsol, and then, with r²SCAN+rVV10, the best at each charge that the defect held. A relaxation stops, often at its first step in the second functional, once it is predicted to gain under 4 meV more in the first or 8 meV in the second, and that gain is counted. One that runs out of steps may have up to 50 meV left. The size correction (after Kumagai and Oba) uses a static permittivity of 25 to 124 by axis. Each of three sites of Te had its own search through the charges. The numbers here are for the site Te2, on which the defect costs least in r²SCAN+rVV10, to within 0.1 eV, in mid-gap. Of the four sites that Te has, only three were calculated.", "VASP then relaxed the perfect cell and seven of the defect's structures in HSE06, on the same lattice but without dispersion forces. The perfect cell's atoms moved by up to 0.05 Å, which gained 0.07 eV, and the defect's structures were given the same moves beforehand. The valence-band top is the perfect cell's highest level, moved by HSE06's own step from its k-point to the true top. The gap of 0.74 eV is HSE06's by our DFT code on r²SCAN's structure, plus the 0.03 eV by which relaxing widened it in the crystal's own cell. These values leave out spin–orbit coupling, which narrows the ground state's gap by 0.41 eV. The step from the perfect cell's highest filled level to the valence-band top is 0.36 eV, by two HSE06 runs in our DFT code: the relaxed perfect supercell at its one k-point, and the crystal's own cell on a k-mesh, with its atoms given that part of the supercell's moves which keeps the crystal's symmetry. Having only one k-point shifts that level, usually downwards through the exact exchange, and counting the step from it cancels that error.", "The study in r²SCAN has these doubts. A charge more negative than −2 would be unusual for this defect, and isn't counted. Its last electrons may be trapped on the host's atoms beside it. Whether a charge more positive than −3 is stable isn't known, since that turns on an energy that this method can't give. Whether a charge more negative than −3 is stable isn't known, since that turns on an energy that this method can't give. The hybrid started only from its structures, so a level beside a charge of −4 isn't settled here either.", "With r²SCAN+rVV10, VASP also relaxed the states that are stable or nearly so in a larger supercell, of 120 atoms whose images lie 16.9 Å apart, and corrected them likewise. That changed their energies by −0.02 eV at +2, −0.06 eV at +1, −0.05 eV at 0, −0.04 eV at −2 and +0.19 eV at −4. HSE06 wasn't run in that cell, and its energies at those charges are given the same changes.", "The level (+2/−2) isn't settled: at a charge of −1, its hole might trap itself in so polar a crystal, and no distortion that would trap it was calculated. Whatever that state's energy, the charges 0 and −2 cross 0.44 eV above the valence-band top and 0.31 eV below the conduction-band bottom. The charge of +2 may not be stable at all, since the state at a charge of −1 may lie lower. (−2/−4) isn't settled: at a charge of −3, its hole might trap itself in so polar a crystal, and no distortion that would trap it was calculated. The charge of −2 may not be stable at all, since the state at a charge of −3 may lie lower.", "At a charge of +2, its 3 nearest Bi (at first 3.04 Å away) move about 0.3 Å outwards. At a charge of −2, one Bi atom nearby moves 3.6 Å, into the empty site, and then has 3 Te at 2.94 to 3.58 Å and 2 Bi at 3.18 Å. At a charge of −4, one Bi atom nearby moves 3.3 Å, into the empty site, and then has 2 Bi at 3.02 to 3.08 Å and 3 Te at 3.29 to 3.64 Å.", "At a charge of 0 it can rearrange, but the best such structure that was found misses being stable by 0.01 eV where it comes nearest: its 3 nearest Bi (at first 3.04 Å away) move by up to 0.2 Å outwards and 0.3 Å inwards.", "The defect's own relaxation in HSE06 gained 0.02 eV at +2, 0.02 eV at +1, 0.04 eV at 0, 0.06 eV at −2 and 0.03 eV at −4.", "The following capture's numbers are only for information, and aren't settled, since one of its two states isn't counted as stable. At a charge of +1 the defect can capture a hole from the valence-band top, which frees 0.58 eV. The atoms then move, and give 0.21 eV to phonons, so the emission peaks at 0.37 eV. By the forces that set off that motion, the phonons' mean energy is 11 meV, and so the Huang–Rhys factor is 19. That makes the band 0.12 eV wide at half its height in the cold, and 0.25 eV at 300 K. The two states' parabolas cross 0.16 eV up, which is the classical barrier to capture without light. Any error in HSE06's gap passes into these energies. This capture is at the level (+2/+1), 0.58 eV above the valence-band top and 0.16 eV below the conduction-band bottom. That isn't among the levels above, since the state at a charge of +1 misses being stable by 0.14 eV where it comes nearest. In that state, with one unpaired electron and 37% of the atoms' spin on two Bi, its 3 nearest Bi (at first 3.04 Å away) move about 0.15 Å outwards.", "The levels on the other sites are only for information, and are from r²SCAN+rVV10's energies in the first supercell, counted from HSE06's valence-band top. On Te3 it costs 0.10 eV more in mid-gap, and has (+2/0) at 0.48 eV; (0/−2) unsettled at 0.55 eV. On Te1 it costs 0.21 eV more in mid-gap, and has (+2/0) at 0.46 eV; (0/−2) unsettled at 0.57 eV. So a lower state on another site may have been missed.", "States at a charge of −1 and −3 aren't counted, since a carrier is held only weakly or loosely, and a distortion that wasn't calculated might trap it.", "At a charge of −2 and −4 it has in effect become Bi on Te's site beside a vacancy of Bi. No barrier to that change was calculated, so a plain vacancy may persist, with other levels. Only the nearest neighbours are listed, so longer bonds may be left out. An element's sites are numbered in the order in which the structure lists them.", "Separate calculations, on this crystal or similar ones, suggest that, at a charge of −3 or −4, the vacancy may have a lower structure than this search found. So the values that this is estimated to change most aren't given, and others may be off by some tenths of an eV. The other values and notes are for the structures that were found, which may persist behind a barrier that wasn't calculated."]}, "run_times": {"this_property": ["Our DFT code, r²SCAN single point (20 atoms, 16 k-points): 9 s on 4 vCPUs (AMD EPYC).", "Our DFT code, r²SCAN single point (20 atoms, 108 k-points): 12 s on 16 vCPUs (AMD EPYC).", "Our DFT code, r²SCAN single point with band energies, 2 runs (20 atoms, 36 k-points): 12 s (bands at 14 k-points) and 15 s (bands at 39 k-points) on 16 vCPUs (AMD EPYC).", "Our DFT code, r²SCAN single point with band energies (20 atoms, 36 k-points, bands at 4 k-points): 22 s on 4 vCPUs (AMD EPYC).", "Our DFT code, HSE06 single point with band energies (20 atoms, 25 k-points, bands at 5 k-points): 4.0 min on 32 vCPUs (AMD EPYC).", "Our DFT code, r²SCAN DFPT Γ-point phonons, permittivity and Born charges with their ground state (20 atoms, 108 k-points, 108-point k-mesh for the density and further k-points of its own for the field's response): 15 min on 16 vCPUs (Intel Xeon).", "pydefect, finite-size charge corrections, 87 runs: 2 to 5 s each on 4 vCPUs, summing to 3.5 min.", "Our DFT code, HSE06 single point of the perfect supercell for the step to the valence-band top (60 atoms, 1 k-point): 21 s on 16 vCPUs (Intel Xeon).", "Our DFT code, HSE06 single point with band edges, on the relaxed atoms, for the step to the valence-band top (20 atoms, 48 k-points): 36 s on 16 vCPUs (Intel Xeon).", "Our DFT code, HSE06 single point with band edges for the step to the valence-band top (20 atoms, 48 k-points): 1.8 min on 16 vCPUs (Intel Xeon).", "Its runs, timed or not, include those on the perfect crystal, and the semilocal search for the defect's structures."]}}